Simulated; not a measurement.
{"pair": "He–As", "atomic_numbers": [2, 33], "series": ["Short-range repulsion between He and another atom", "Short-range repulsion between As and another atom"], "about": "The energy of two neutral atoms as they're pushed together, over that of the separate atoms in the same method. It sets how an ion scatters and slows in plasma etching, sputtering and implantation. Each value is that of the lowest electronic state found with the nuclei at rest. A real collision can be too fast to stay in that state, and can eject electrons, and in a solid the neighbours change the last few eV.", "method": "All-electron calculations in PySCF, spin-unrestricted, with scalar relativity (spin-free X2C), Gaussian nuclei, density fitting and no spin–orbit coupling. The basis is Dyall's uncontracted all-electron triple-zeta one, to which we added even-tempered diffuse functions, and d and f functions in its gaps. It has no counterpoise correction. Of the functionals, r²SCAN is the main one, and only ωB97M-V has a term for dispersion.", "search": "At each distance r²SCAN searched the spins and the numbers of filled σ, π, δ and φ orbitals, in the like double-zeta basis, with real orbitals and the symmetry C2v. It moved one electron at a time, tried the neighbouring distances' configurations and orbitals, and tried opposite spins on the two atoms. The other methods ranked up to twelve of its configurations within 2 eV of its lowest, in that basis. Its own lowest few and each of theirs were then run in the triple-zeta basis, where each method gives its lowest. They all start from r²SCAN's orbitals, so they can miss a state that it puts higher or lacks, as where Hartree–Fock would part the two spins further, or slide into another of the same symmetry. No solution's stability was tested, so one may be a saddle point, and too high. For each free atom, up to eight within 2 eV were run in every method. A d-block atom was also run from every high-spin filling of its s and d orbitals, and of their hybrids. Under about 100 eV, Hartree–Fock then made a like search of its own for the pair, and gives the lower of its two results. MP2 and CCSD(T) weren't run on that search's states.", "correlated_methods": "CCSD(T) is unrestricted MP2 in the triple-zeta basis, plus the difference between CCSD(T) and MP2 in the double-zeta one, without its highest empty orbitals. For the pair it's the lowest over the configurations that are lowest in r²SCAN, ωB97M-V or MP2. A run with an amplitude over 0.6 has broken down, and isn't counted, for the pair or for an atom. CCSD(T) also needs the same Hartree–Fock determinant in both bases. So under 100 eV it isn't given where a jump in the difference between their MP2 correlation energies suggests otherwise, as at about 0.2% of points. MP2 and CCSD(T) correlate all 35 electrons.", "formulas": "ZBL, Kr–C and Molière aren't calculations of this pair. They're the general screened Coulomb formulas that simulators of sputtering and implantation use, with the last two on Firsov's screening length, as in SDTrimSP's manual (Mutzke et al., report IPP 2019-02).", "numerical_checks": "A sample of 89 pairs was searched again, about twice as widely. Atoms with open d shells are the hardest to search, and there is one such atom in 39 of those pairs, and two in 14. Of the sample's 1845 distances, the second search was over 0.05 eV lower at 5 (at worst by 0.08 eV, for Mg–La at 2.2 Å, or 4% of its energy of 2.11 eV), and the first at 4 (at worst by 0.12 eV, for Br–Zr at 2 Å, or 7.1% of its energy of -1.67 eV). At 24 test geometries of 12 pairs, a much finer grid, exact integrals on the same density, and dropping fewer nearly dependent functions each moved r²SCAN's repulsion by at most 0.004 eV, and at most 0.7%.", "lab_check": "This sort of pair hasn't been checked against measurements, which we have only for pairs of noble gases. Pairs of noble gases missed our check against 26 curves of 14 pairs, which were fitted to the scattering of fast beams between 1954 and 1974, and mostly come from one review (Leonas, Sov. Phys. Usp. 15, 266 (1973)). At the middles of those curves, from 0.4 to 78 eV, r²SCAN's closest approach is off by a mean 5.4% (the mark was 5%, the signed mean is +3.7% and the worst 13%), CCSD(T)'s by 5.4% and the ZBL formula's by 9.7%. In its changes between pairs, of a mean 0.61 Å, r²SCAN is off by 21% (the mark was a third), with the right sign in 219 of the 222 over 0.1 Å.", "free_atoms_in_r²SCAN": {"He": {"spin": 0, "highest_filled_level_eV": -16.54}, "As": {"spin": 3, "highest_filled_level_eV": -6.31}}, "energies_eV": [{"distance_Å": 0.07, "r²SCAN": 8024.1, "LDA": 8023.6, "PBE0": 8023.9, "ωB97M-V": 8024.4, "Hartree–Fock": 8025.0, "MP2": 8024.1, "CCSD(T)": 8023.9, "ZBL": 8212.2, "Kr–C": 8309.3, "Molière": 7908.1}, {"distance_Å": 0.1, "r²SCAN": 4704.6, "LDA": 4703.4, "PBE0": 4704.3, "ωB97M-V": 4704.7, "Hartree–Fock": 4705.5, "MP2": 4704.6, "CCSD(T)": 4704.3, "ZBL": 4828.0, "Kr–C": 4870.0, "Molière": 4649.1}, {"distance_Å": 0.125, "r²SCAN": 3282.9, "LDA": 3281.3, "PBE0": 3282.5, "ωB97M-V": 3282.9, "Hartree–Fock": 3283.7, "MP2": 3282.9, "CCSD(T)": 3282.6, "ZBL": 3376.4, "Kr–C": 3399.6, "Molière": 3251.8}, {"distance_Å": 0.15, "r²SCAN": 2391.3, "LDA": 2389.8, "PBE0": 2391.0, "ωB97M-V": 2391.4, "Hartree–Fock": 2392.0, "MP2": 2391.3, "CCSD(T)": 2391.0, "ZBL": 2477.7, "Kr–C": 2494.0, "Molière": 2389.0}, {"distance_Å": 0.2, "r²SCAN": 1368.6, "LDA": 1367.7, "PBE0": 1368.5, "ωB97M-V": 1368.7, "Hartree–Fock": 1369.0, "MP2": 1368.5, "CCSD(T)": 1368.2, "ZBL": 1464.2, "Kr–C": 1480.3, "Molière": 1423.4}, {"distance_Å": 0.25, "r²SCAN": 843.4, "LDA": 842.7, "PBE0": 843.3, "ωB97M-V": 843.4, "Hartree–Fock": 843.6, "MP2": 843.3, "CCSD(T)": 842.9, "ZBL": 937.6, "Kr–C": 956.7, "Molière": 927.9}, {"distance_Å": 0.3, "r²SCAN": 553.9, "LDA": 553.0, "PBE0": 553.8, "ωB97M-V": 553.9, "Hartree–Fock": 554.3, "MP2": 553.8, "CCSD(T)": 553.5, "ZBL": 633.2, "Kr–C": 653.4, "Molière": 643.6}, {"distance_Å": 0.35, "r²SCAN": 384.5, "LDA": 383.4, "PBE0": 384.4, "ωB97M-V": 384.6, "Hartree–Fock": 385.3, "MP2": 384.5, "CCSD(T)": 384.3, "ZBL": 444.5, "Kr–C": 464.0, "Molière": 466.8}, {"distance_Å": 0.4, "r²SCAN": 279.1, "LDA": 277.7, "PBE0": 279.1, "ωB97M-V": 279.3, "Hartree–Fock": 280.4, "MP2": 279.2, "CCSD(T)": 279.1, "ZBL": 321.5, "Kr–C": 339.1, "Molière": 350.2}, {"distance_Å": 0.45, "r²SCAN": 209.1, "LDA": 207.5, "PBE0": 209.2, "ωB97M-V": 209.4, "Hartree–Fock": 210.9, "MP2": 209.3, "CCSD(T)": 209.4, "ZBL": 238.3, "Kr–C": 253.5, "Molière": 269.5}, {"distance_Å": 0.5, "r²SCAN": 159.5, "LDA": 157.9, "PBE0": 159.6, "ωB97M-V": 159.8, "Hartree–Fock": 161.7, "MP2": 159.8, "CCSD(T)": 160.0, "ZBL": 180.2, "Kr–C": 193.0, "Molière": 211.5}, {"distance_Å": 0.6, "r²SCAN": 94.67, "LDA": 93.16, "PBE0": 94.84, "ωB97M-V": 94.93, "Hartree–Fock": 96.9, "MP2": 94.97, "CCSD(T)": 95.14, "ZBL": 108.2, "Kr–C": 116.9, "Molière": 135.9}, {"distance_Å": 0.7, "r²SCAN": 56.68, "LDA": 55.39, "PBE0": 56.8, "ωB97M-V": 56.83, "Hartree–Fock": 58.47, "MP2": 56.9, "CCSD(T)": 57.0, "ZBL": 68.32, "Kr–C": 74.21, "Molière": 90.86}, {"distance_Å": 0.8, "r²SCAN": 34.32, "LDA": 33.21, "PBE0": 34.4, "ωB97M-V": 34.39, "Hartree–Fock": 35.75, "MP2": 34.51, "CCSD(T)": 34.55, "ZBL": 44.79, "Kr–C": 48.82, "Molière": 62.34}, {"distance_Å": 0.9, "r²SCAN": 21.18, "LDA": 20.17, "PBE0": 21.22, "ωB97M-V": 21.19, "Hartree–Fock": 22.37, "MP2": 21.36, "CCSD(T)": 21.35, "ZBL": 30.24, "Kr–C": 33.06, "Molière": 43.57}, {"distance_Å": 1.0, "r²SCAN": 13.43, "LDA": 12.48, "PBE0": 13.43, "ωB97M-V": 13.39, "Hartree–Fock": 14.48, "MP2": 13.63, "CCSD(T)": 13.57, "ZBL": 20.9, "Kr–C": 22.92, "Molière": 30.87}, {"distance_Å": 1.1, "r²SCAN": 8.842, "LDA": 7.932, "PBE0": 8.809, "ωB97M-V": 8.759, "Hartree–Fock": 9.791, "MP2": 9.056, "CCSD(T)": 8.965, "ZBL": 14.72, "Kr–C": 16.19, "Molière": 22.11}, {"distance_Å": 1.2, "r²SCAN": 6.103, "LDA": 5.226, "PBE0": 6.044, "ωB97M-V": 5.983, "Hartree–Fock": 6.992, "MP2": 6.338, "CCSD(T)": 6.218, "ZBL": 10.54, "Kr–C": 11.62, "Molière": 15.97}, {"distance_Å": 1.3, "r²SCAN": 4.455, "LDA": 3.611, "PBE0": 4.375, "ωB97M-V": 4.3, "Hartree–Fock": 5.297, "MP2": 4.706, "CCSD(T)": 4.563, "ZBL": 7.649, "Kr–C": 8.442, "Molière": 11.62}, {"distance_Å": 1.4, "r²SCAN": 3.456, "LDA": 2.645, "PBE0": 3.358, "ωB97M-V": 3.266, "Hartree–Fock": 4.253, "MP2": 3.712, "CCSD(T)": 3.55, "ZBL": 5.621, "Kr–C": 6.199, "Molière": 8.506}, {"distance_Å": 1.5, "r²SCAN": 2.843, "LDA": 2.069, "PBE0": 2.731, "ωB97M-V": 2.621, "Hartree–Fock": 3.594, "MP2": 3.095, "CCSD(T)": 2.918, "ZBL": 4.178, "Kr–C": 4.59, "Molière": 6.258}, {"distance_Å": 1.6, "r²SCAN": 2.466, "LDA": 1.732, "PBE0": 2.342, "ωB97M-V": 2.214, "Hartree–Fock": 3.165, "MP2": 2.705, "CCSD(T)": 2.514, "ZBL": 3.137, "Kr–C": 3.423, "Molière": 4.625}, {"distance_Å": 1.8, "r²SCAN": 1.759, "LDA": 1.423, "PBE0": 1.714, "ωB97M-V": 1.776, "Hartree–Fock": 2.055, "MP2": 1.84, "CCSD(T)": 1.838, "ZBL": 1.82, "Kr–C": 1.937, "Molière": 2.555}, {"distance_Å": 2.0, "r²SCAN": 0.995, "LDA": 0.738, "PBE0": 0.954, "ωB97M-V": 0.99, "Hartree–Fock": 1.191, "MP2": 1.029, "CCSD(T)": 1.031, "ZBL": 1.092, "Kr–C": 1.115, "Molière": 1.429}, {"distance_Å": 2.2, "r²SCAN": 0.558, "LDA": 0.365, "PBE0": 0.523, "ωB97M-V": 0.544, "Hartree–Fock": 0.68, "MP2": 0.566, "CCSD(T)": 0.568, "ZBL": 0.675, "Kr–C": 0.65, "Molière": 0.807}, {"distance_Å": 2.4, "r²SCAN": 0.311, "LDA": 0.168, "PBE0": 0.282, "ωB97M-V": 0.294, "Hartree–Fock": 0.384, "MP2": 0.305, "CCSD(T)": 0.306, "ZBL": 0.428, "Kr–C": 0.382, "Molière": 0.46}, {"distance_Å": 2.6, "r²SCAN": 0.172, "LDA": 0.068, "PBE0": 0.15, "ωB97M-V": 0.157, "Hartree–Fock": 0.215, "MP2": 0.16, "CCSD(T)": 0.161, "ZBL": 0.278, "Kr–C": 0.227, "Molière": 0.264}, {"distance_Å": 2.8, "r²SCAN": 0.094, "LDA": 0.019, "PBE0": 0.078, "ωB97M-V": 0.083, "Hartree–Fock": 0.119, "MP2": 0.082, "CCSD(T)": 0.082, "ZBL": 0.183, "Kr–C": 0.136, "Molière": 0.152}, {"distance_Å": 3.0, "r²SCAN": 0.052, "LDA": -0.002, "PBE0": 0.039, "ωB97M-V": 0.043, "Hartree–Fock": 0.066, "MP2": 0.04, "CCSD(T)": 0.04, "ZBL": 0.123, "Kr–C": 0.081, "Molière": 0.088}], "closest_approach": {"about": "The turning point of a head-on collision with that energy in the centre-of-mass frame, by interpolating each method's energies.", "values": [{"energy_eV": 1, "distance_Å": {"r²SCAN": 1.998, "LDA": 1.918, "PBE0": 1.984, "ωB97M-V": 1.997, "Hartree–Fock": 2.063, "MP2": 2.01, "CCSD(T)": 2.011, "ZBL": 2.036, "Kr–C": 2.04, "Molière": 2.125}, "formulas'_errors_in_%_of_r²SCAN's_distance": {"ZBL": 1.9, "Kr–C": 2.1, "Molière": 6.3}, "of_the_methods_but_Hartree–Fock": {"spread_in_%_of_r²SCAN's_distance": 4.6, "against_ZBL": "all stop the atoms closer together"}}, {"energy_eV": 3, "distance_Å": {"r²SCAN": 1.469, "LDA": 1.357, "PBE0": 1.451, "ωB97M-V": 1.436, "Hartree–Fock": 1.631, "MP2": 1.522, "CCSD(T)": 1.484, "ZBL": 1.616, "Kr–C": 1.646, "Molière": 1.745}, "formulas'_errors_in_%_of_r²SCAN's_distance": {"ZBL": 10.0, "Kr–C": 12.0, "Molière": 18.8}, "of_the_methods_but_Hartree–Fock": {"spread_in_%_of_r²SCAN's_distance": 11.2, "against_ZBL": "all stop the atoms closer together"}}, {"energy_eV": 10, "distance_Å": {"r²SCAN": 1.069, "LDA": 1.048, "PBE0": 1.069, "ωB97M-V": 1.068, "Hartree–Fock": 1.094, "MP2": 1.075, "CCSD(T)": 1.072, "ZBL": 1.216, "Kr–C": 1.247, "Molière": 1.348}, "formulas'_errors_in_%_of_r²SCAN's_distance": {"ZBL": 13.7, "Kr–C": 16.6, "Molière": 26.0}, "of_the_methods_but_Hartree–Fock": {"spread_in_%_of_r²SCAN's_distance": 2.5, "against_ZBL": "all stop the atoms closer together"}}, {"energy_eV": 30, "distance_Å": {"r²SCAN": 0.827, "LDA": 0.82, "PBE0": 0.828, "ωB97M-V": 0.828, "Hartree–Fock": 0.837, "MP2": 0.829, "CCSD(T)": 0.829, "ZBL": 0.902, "Kr–C": 0.926, "Molière": 1.008}, "formulas'_errors_in_%_of_r²SCAN's_distance": {"ZBL": 9.0, "Kr–C": 11.9, "Molière": 21.9}, "of_the_methods_but_Hartree–Fock": {"spread_in_%_of_r²SCAN's_distance": 1.1, "against_ZBL": "all stop the atoms closer together"}}, {"energy_eV": 100, "distance_Å": {"r²SCAN": 0.589, "LDA": 0.586, "PBE0": 0.59, "ωB97M-V": 0.59, "Hartree–Fock": 0.594, "MP2": 0.59, "CCSD(T)": 0.59, "ZBL": 0.617, "Kr–C": 0.633, "Molière": 0.676}, "formulas'_errors_in_%_of_r²SCAN's_distance": {"ZBL": 4.6, "Kr–C": 7.5, "Molière": 14.6}, "of_the_methods_but_Hartree–Fock": {"spread_in_%_of_r²SCAN's_distance": 0.7, "against_ZBL": "all stop the atoms closer together"}}, {"energy_eV": 300, "distance_Å": {"r²SCAN": 0.3882, "LDA": 0.3875, "PBE0": 0.3882, "ωB97M-V": 0.3883, "Hartree–Fock": 0.3889, "MP2": 0.3883, "CCSD(T)": 0.3882, "ZBL": 0.4113, "Kr–C": 0.4206, "Molière": 0.429}, "formulas'_errors_in_%_of_r²SCAN's_distance": {"ZBL": 5.9, "Kr–C": 8.3, "Molière": 10.5}, "of_the_methods_but_Hartree–Fock": {"spread_in_%_of_r²SCAN's_distance": 0.2, "against_ZBL": "all stop the atoms closer together"}}, {"energy_eV": 1000, "distance_Å": {"r²SCAN": 0.2316, "LDA": 0.2315, "PBE0": 0.2316, "ωB97M-V": 0.2316, "Hartree–Fock": 0.2316, "MP2": 0.2316, "CCSD(T)": 0.2315, "ZBL": 0.2423, "Kr–C": 0.2446, "Molière": 0.2406}, "formulas'_errors_in_%_of_r²SCAN's_distance": {"ZBL": 4.6, "Kr–C": 5.6, "Molière": 3.9}, "of_the_methods_but_Hartree–Fock": {"spread_in_%_of_r²SCAN's_distance": 0.0, "against_ZBL": "all stop the atoms closer together"}}, {"energy_eV": 3000, "distance_Å": {"r²SCAN": 0.1319, "LDA": 0.1318, "PBE0": 0.1318, "ωB97M-V": 0.1319, "Hartree–Fock": 0.1319, "MP2": 0.1319, "CCSD(T)": 0.1318, "ZBL": 0.1342, "Kr–C": 0.1347, "Molière": 0.1312}, "formulas'_errors_in_%_of_r²SCAN's_distance": {"ZBL": 1.8, "Kr–C": 2.2, "Molière": -0.5}, "of_the_methods_but_Hartree–Fock": {"spread_in_%_of_r²SCAN's_distance": 0.0, "against_ZBL": "all stop the atoms closer together"}}]}, "momentum_transfer_cross_section": {"about": "The classical scattering integral of 1 − cos θ over the impact area, at that energy in the centre-of-mass frame, by our own quadrature. A calculated curve counts only where it's positive, so the pair's attraction is left out. The nuclear stopping is the energy that the moving atom loses to one at rest, integrated over the impact area, and so is that area times half its loss in a head-on collision. It's for the elements' mean masses, and leaves out electronic stopping.", "values": [{"energy_eV": 100, "area_Å²": {"r²SCAN": 1.37, "LDA": 1.36, "PBE0": 1.37, "ωB97M-V": 1.37, "Hartree–Fock": 1.39, "MP2": 1.37, "CCSD(T)": 1.37, "ZBL": 1.54, "Kr–C": 1.63, "Molière": 1.91}, "formulas'_errors_in_%_of_r²SCAN's_area": {"ZBL": 12.8, "Kr–C": 19.2, "Molière": 39.2}, "nuclear_stopping": {"He on As": {"energy_in_the_laboratory_eV": 105, "eV_Å²": {"r²SCAN": 13.9, "ZBL": 15.7}}, "As on He": {"energy_in_the_laboratory_eV": 1972, "eV_Å²": {"r²SCAN": 260.0, "ZBL": 293.0}}}}, {"energy_eV": 300, "area_Å²": {"r²SCAN": 0.659, "LDA": 0.655, "PBE0": 0.659, "ωB97M-V": 0.66, "Hartree–Fock": 0.664, "MP2": 0.659, "CCSD(T)": 0.66, "ZBL": 0.725, "Kr–C": 0.763, "Molière": 0.834}, "formulas'_errors_in_%_of_r²SCAN's_area": {"ZBL": 10.0, "Kr–C": 15.8, "Molière": 26.5}, "nuclear_stopping": {"He on As": {"energy_in_the_laboratory_eV": 316, "eV_Å²": {"r²SCAN": 20.1, "ZBL": 22.1}}, "As on He": {"energy_in_the_laboratory_eV": 5915, "eV_Å²": {"r²SCAN": 375.0, "ZBL": 413.0}}}}, {"energy_eV": 1000, "area_Å²": {"r²SCAN": 0.247, "LDA": 0.246, "PBE0": 0.247, "ωB97M-V": 0.247, "Hartree–Fock": 0.247, "MP2": 0.246, "CCSD(T)": 0.246, "ZBL": 0.275, "Kr–C": 0.284, "Molière": 0.284}, "formulas'_errors_in_%_of_r²SCAN's_area": {"ZBL": 11.4, "Kr–C": 15.1, "Molière": 15.2}, "nuclear_stopping": {"He on As": {"energy_in_the_laboratory_eV": 1053, "eV_Å²": {"r²SCAN": 25.0, "ZBL": 27.9}}, "As on He": {"energy_in_the_laboratory_eV": 19718, "eV_Å²": {"r²SCAN": 468.0, "ZBL": 522.0}}}}, {"energy_eV": 3000, "area_Å²": {"r²SCAN": 0.0892, "LDA": 0.0892, "PBE0": 0.0892, "ωB97M-V": 0.0892, "Hartree–Fock": 0.0892, "MP2": 0.0892, "CCSD(T)": 0.0892, "ZBL": 0.0951, "Kr–C": 0.0964, "Molière": 0.0928}, "formulas'_errors_in_%_of_r²SCAN's_area": {"ZBL": 6.6, "Kr–C": 8.0, "Molière": 4.0}, "nuclear_stopping": {"He on As": {"energy_in_the_laboratory_eV": 3160, "eV_Å²": {"r²SCAN": 27.1, "ZBL": 28.9}}, "As on He": {"energy_in_the_laboratory_eV": 59155, "eV_Å²": {"r²SCAN": 508.0, "ZBL": 542.0}}}}]}, "electronic_states": {"about": "In r²SCAN. The screening is the energy as a share of the bare nuclei's repulsion. The spin is the excess of electrons with one spin over those with the other, or 2S. Where S² is well over S(S + 1), the determinant mixes several spin states, and its spin needn't be the true ground state's. Other methods' spins are given where their lowest configuration's differs. A dipole is positive if the second atom's end is. The next configuration's energy is over the lowest's, and is given only where one that was run lies within 1 eV. It has to differ in its numbers of σ, π, δ or φ electrons, or of doubly filled orbitals.", "values": [{"distance_Å": 0.07, "screening": 0.591, "electrons": "16 σ, 15 π, 4 δ", "spin": 1, "S²": 0.76, "highest_filled_level_eV": -7.43, "dipole_D": -0.57, "next_configuration_eV": 0.81, "starts_tried": 5}, {"distance_Å": 0.1, "screening": 0.495, "electrons": "16 σ, 15 π, 4 δ", "spin": 1, "S²": 0.76, "highest_filled_level_eV": -7.38, "dipole_D": -0.44, "next_configuration_eV": 0.79, "starts_tried": 6}, {"distance_Å": 0.125, "screening": 0.432, "electrons": "16 σ, 15 π, 4 δ", "spin": 1, "S²": 0.76, "highest_filled_level_eV": -7.29, "dipole_D": -0.35, "next_configuration_eV": 0.97, "starts_tried": 6}, {"distance_Å": 0.15, "screening": 0.377, "electrons": "16 σ, 15 π, 4 δ", "spin": 1, "S²": 0.76, "highest_filled_level_eV": -7.18, "dipole_D": -0.34, "starts_tried": 6}, {"distance_Å": 0.2, "screening": 0.288, "electrons": "16 σ, 15 π, 4 δ", "spin": 1, "S²": 0.76, "highest_filled_level_eV": -7.02, "dipole_D": -0.44, "starts_tried": 6}, {"distance_Å": 0.25, "screening": 0.222, "electrons": "16 σ, 15 π, 4 δ", "spin": 1, "S²": 0.76, "highest_filled_level_eV": -6.96, "dipole_D": -0.57, "starts_tried": 6}, {"distance_Å": 0.3, "screening": 0.175, "electrons": "16 σ, 15 π, 4 δ", "spin": 1, "S²": 0.76, "highest_filled_level_eV": -6.93, "dipole_D": -0.71, "starts_tried": 6}, {"distance_Å": 0.35, "screening": 0.142, "electrons": "16 σ, 15 π, 4 δ", "spin": 1, "S²": 0.76, "highest_filled_level_eV": -6.88, "dipole_D": -0.86, "starts_tried": 6}, {"distance_Å": 0.4, "screening": 0.117, "electrons": "16 σ, 15 π, 4 δ", "spin": 1, "S²": 0.76, "highest_filled_level_eV": -6.76, "dipole_D": -1.04, "starts_tried": 6}, {"distance_Å": 0.45, "screening": 0.099, "electrons": "16 σ, 15 π, 4 δ", "spin": 1, "S²": 0.76, "highest_filled_level_eV": -6.58, "dipole_D": -1.26, "starts_tried": 6}, {"distance_Å": 0.5, "screening": 0.0839, "electrons": "16 σ, 15 π, 4 δ", "spin": 1, "S²": 0.76, "highest_filled_level_eV": -6.37, "dipole_D": -1.46, "starts_tried": 6}, {"distance_Å": 0.6, "screening": 0.0598, "electrons": "16 σ, 15 π, 4 δ", "spin": 1, "S²": 0.76, "highest_filled_level_eV": -5.97, "dipole_D": -1.69, "starts_tried": 5}, {"distance_Å": 0.7, "screening": 0.0417, "electrons": "16 σ, 15 π, 4 δ", "spin": 1, "S²": 0.76, "highest_filled_level_eV": -5.7, "dipole_D": -1.73, "starts_tried": 5}, {"distance_Å": 0.8, "screening": 0.0289, "electrons": "16 σ, 15 π, 4 δ", "spin": 1, "S²": 0.76, "highest_filled_level_eV": -5.51, "dipole_D": -1.69, "starts_tried": 5}, {"distance_Å": 0.9, "screening": 0.0201, "electrons": "16 σ, 15 π, 4 δ", "spin": 1, "S²": 0.76, "highest_filled_level_eV": -5.35, "dipole_D": -1.64, "starts_tried": 5}, {"distance_Å": 1.0, "screening": 0.0141, "electrons": "16 σ, 15 π, 4 δ", "spin": 1, "S²": 0.76, "highest_filled_level_eV": -5.21, "dipole_D": -1.56, "starts_tried": 5}, {"distance_Å": 1.1, "screening": 0.0102, "electrons": "16 σ, 15 π, 4 δ", "spin": 1, "S²": 0.76, "highest_filled_level_eV": -5.09, "dipole_D": -1.48, "starts_tried": 5}, {"distance_Å": 1.2, "screening": 0.00771, "electrons": "16 σ, 15 π, 4 δ", "spin": 1, "S²": 0.76, "highest_filled_level_eV": -4.98, "dipole_D": -1.38, "starts_tried": 5}, {"distance_Å": 1.3, "screening": 0.00609, "electrons": "16 σ, 15 π, 4 δ", "spin": 1, "S²": 0.76, "highest_filled_level_eV": -4.89, "dipole_D": -1.27, "starts_tried": 6}, {"distance_Å": 1.4, "screening": 0.00509, "electrons": "16 σ, 15 π, 4 δ", "spin": 1, "S²": 0.76, "highest_filled_level_eV": -4.82, "dipole_D": -1.15, "starts_tried": 8}, {"distance_Å": 1.5, "screening": 0.00449, "electrons": "16 σ, 15 π, 4 δ", "spin": 1, "S²": 0.76, "highest_filled_level_eV": -4.78, "dipole_D": -1.03, "starts_tried": 9}, {"distance_Å": 1.6, "screening": 0.00415, "electrons": "16 σ, 15 π, 4 δ", "spin": 1, "S²": 0.76, "highest_filled_level_eV": -4.75, "dipole_D": -0.91, "next_configuration_eV": 0.61, "starts_tried": 9}, {"distance_Å": 1.8, "screening": 0.00333, "electrons": "17 σ, 14 π, 4 δ", "spin": 3, "S²": 3.75, "highest_filled_level_eV": -4.64, "dipole_D": -1.41, "next_configuration_eV": 0.33, "starts_tried": 10}, {"distance_Å": 2.0, "screening": 0.00209, "electrons": "17 σ, 14 π, 4 δ", "spin": 3, "S²": 3.75, "highest_filled_level_eV": -5.24, "dipole_D": -0.98, "next_configuration_eV": 0.95, "starts_tried": 10}, {"distance_Å": 2.2, "screening": 0.00129, "electrons": "17 σ, 14 π, 4 δ", "spin": 3, "S²": 3.75, "highest_filled_level_eV": -5.64, "dipole_D": -0.68, "starts_tried": 11}, {"distance_Å": 2.4, "screening": 0.000785, "electrons": "17 σ, 14 π, 4 δ", "spin": 3, "S²": 3.75, "highest_filled_level_eV": -5.9, "dipole_D": -0.46, "starts_tried": 11}, {"distance_Å": 2.6, "screening": 0.00047, "electrons": "17 σ, 14 π, 4 δ", "spin": 3, "S²": 3.75, "highest_filled_level_eV": -6.06, "dipole_D": -0.31, "starts_tried": 11}, {"distance_Å": 2.8, "screening": 0.000278, "electrons": "17 σ, 14 π, 4 δ", "spin": 3, "S²": 3.75, "highest_filled_level_eV": -6.16, "dipole_D": -0.2, "starts_tried": 11}, {"distance_Å": 3.0, "screening": 0.000163, "electrons": "17 σ, 14 π, 4 δ", "spin": 3, "S²": 3.75, "highest_filled_level_eV": -6.22, "dipole_D": -0.13, "starts_tried": 11}]}, "convergence_with_the_basis": [{"distance_Å": 0.125, "r²SCAN_eV": {"double_zeta": 3287.3, "triple_zeta": 3282.9, "quadruple_zeta": 3282.3}, "triple_over_quadruple_in_%": 0.0}, {"distance_Å": 0.4, "r²SCAN_eV": {"double_zeta": 280.9, "triple_zeta": 279.1, "quadruple_zeta": 278.7}, "triple_over_quadruple_in_%": 0.2}, {"distance_Å": 0.8, "r²SCAN_eV": {"double_zeta": 34.56, "triple_zeta": 34.32, "quadruple_zeta": 34.28}, "triple_over_quadruple_in_%": 0.1}, {"distance_Å": 1.5, "r²SCAN_eV": {"double_zeta": 2.831, "triple_zeta": 2.843, "quadruple_zeta": 2.832}, "triple_over_quadruple_in_%": 0.4}], "against_VASP": {"about": "How close VASP's PAW files can come. These are other runs than those above: r²SCAN without spin and with Fermi smearing of 0.3 eV, for the pair and its atoms, so that both codes treat spin and occupations alike. The values are free energies. VASP had its PBE-made files, a cubic box of 11 Å and the stated cutoff. Its error is against PySCF with all electrons, and includes those of its frozen cores, its overlapping spheres, its cutoff and its box, and that of PySCF's basis. The box's reached 3.5% in tests with Cs, at 3 eV. VASP's error is given as a percentage only where the all-electron repulsion is over 3 eV. A null is a run that didn't converge or finish, as VASP's may not where its spheres overlap far.", "values": [{"distance_Å": 0.45, "all_electrons_eV": 207.9, "VASP_eV": {"He and As at 400 eV": 141.6, "He and As_d at 400 eV": 281.4, "He_GW and As_sv_GW at 900 eV": 312.3}, "error_in_%": {"He and As at 400 eV": -31.9, "He and As_d at 400 eV": 35.3, "He_GW and As_sv_GW at 900 eV": 50.2}}, {"distance_Å": 0.5, "all_electrons_eV": 158.4, "VASP_eV": {"He and As at 400 eV": 111.2, "He and As_d at 400 eV": 211.1, "He_GW and As_sv_GW at 900 eV": 222.7}, "error_in_%": {"He and As at 400 eV": -29.8, "He and As_d at 400 eV": 33.3, "He_GW and As_sv_GW at 900 eV": 40.6}}, {"distance_Å": 0.6, "all_electrons_eV": 93.52, "VASP_eV": {"He and As at 400 eV": 69.31, "He and As_d at 400 eV": 117.9, "He_GW and As_sv_GW at 900 eV": 115.1}, "error_in_%": {"He and As at 400 eV": -25.9, "He and As_d at 400 eV": 26.1, "He_GW and As_sv_GW at 900 eV": 23.1}}, {"distance_Å": 0.7, "all_electrons_eV": 55.52, "VASP_eV": {"He and As at 400 eV": 43.83, "He and As_d at 400 eV": 64.26, "He_GW and As_sv_GW at 900 eV": 61.85}, "error_in_%": {"He and As at 400 eV": -21.1, "He and As_d at 400 eV": 15.7, "He_GW and As_sv_GW at 900 eV": 11.4}}, {"distance_Å": 0.8, "all_electrons_eV": 33.15, "VASP_eV": {"He and As at 400 eV": 28.09, "He and As_d at 400 eV": 34.22, "He_GW and As_sv_GW at 900 eV": 34.82}, "error_in_%": {"He and As at 400 eV": -15.3, "He and As_d at 400 eV": 3.2, "He_GW and As_sv_GW at 900 eV": 5.0}}, {"distance_Å": 0.9, "all_electrons_eV": 20.0, "VASP_eV": {"He and As at 400 eV": 18.2, "He and As_d at 400 eV": 18.47, "He_GW and As_sv_GW at 900 eV": 20.37}, "error_in_%": {"He and As at 400 eV": -9.0, "He and As_d at 400 eV": -7.7, "He_GW and As_sv_GW at 900 eV": 1.9}}, {"distance_Å": 1.0, "all_electrons_eV": 12.25, "VASP_eV": {"He and As at 400 eV": 11.87, "He and As_d at 400 eV": 10.71, "He_GW and As_sv_GW at 900 eV": 12.31}, "error_in_%": {"He and As at 400 eV": -3.1, "He and As_d at 400 eV": -12.6, "He_GW and As_sv_GW at 900 eV": 0.5}}, {"distance_Å": 1.1, "all_electrons_eV": 7.646, "VASP_eV": {"He and As at 400 eV": 7.752, "He and As_d at 400 eV": 6.83, "He_GW and As_sv_GW at 900 eV": 7.668}, "error_in_%": {"He and As at 400 eV": 1.4, "He and As_d at 400 eV": -10.7, "He_GW and As_sv_GW at 900 eV": 0.3}}, {"distance_Å": 1.2, "all_electrons_eV": 4.901, "VASP_eV": {"He and As at 400 eV": 5.059, "He and As_d at 400 eV": 4.644, "He_GW and As_sv_GW at 900 eV": 4.921}, "error_in_%": {"He and As at 400 eV": 3.2, "He and As_d at 400 eV": -5.2, "He_GW and As_sv_GW at 900 eV": 0.4}}, {"distance_Å": 1.3, "all_electrons_eV": 3.249, "VASP_eV": {"He and As at 400 eV": 3.341, "He and As_d at 400 eV": 3.227, "He_GW and As_sv_GW at 900 eV": 3.267}, "error_in_%": {"He and As at 400 eV": 2.8, "He and As_d at 400 eV": -0.7, "He_GW and As_sv_GW at 900 eV": 0.6}}, {"distance_Å": 1.4, "all_electrons_eV": 2.246, "VASP_eV": {"He and As at 400 eV": 2.286, "He and As_d at 400 eV": 2.272, "He_GW and As_sv_GW at 900 eV": 2.257}}, {"distance_Å": 1.5, "all_electrons_eV": 1.633, "VASP_eV": {"He and As at 400 eV": 1.646, "He and As_d at 400 eV": 1.647, "He_GW and As_sv_GW at 900 eV": 1.641}}, {"distance_Å": 1.6, "all_electrons_eV": 1.254, "VASP_eV": {"He and As at 400 eV": 1.254, "He and As_d at 400 eV": 1.255, "He_GW and As_sv_GW at 900 eV": 1.258}}]}, "run_times": ["a free atom's levels in PySCF, in r²SCAN and then Hartree–Fock, to choose its frozen core, 2 runs (1 atoms): 2 to 3 s each on 16 vCPUs (AMD EPYC, Intel Xeon).", "all-electron runs of a free atom in PySCF: a search of its configurations in r²SCAN, and then LDA, PBE0, ωB97M-V, Hartree–Fock, MP2 and CCSD(T), 2 runs (1 atoms): 6 to 79 s each on 16 vCPUs (AMD EPYC).", "all-electron runs of the pair at each distance in PySCF: a search of its configurations in r²SCAN, and then LDA, PBE0, ωB97M-V, Hartree–Fock, MP2 and CCSD(T) (2 atoms): 1,993 s on 16 vCPUs (Intel Xeon).", "a search of the pair's configurations, in all-electron Hartree–Fock in PySCF (2 atoms): 84 s on 16 vCPUs (Intel Xeon).", "all-electron r²SCAN single points without spin in PySCF, of the pair and its atoms (2 atoms): 21 s on 16 vCPUs (AMD EPYC)."]}